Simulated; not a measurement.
{"series": "XPS lines: F on the dangling bonds in a stack of SiO₂ on Si(110)", "what_changes": "the site. The atom with the hole differs too, as each member says", "about": "These values are gathered from the members' own records, and the series may have further members that aren't given here. A pair of members is compared in the methods that have both. The methods disagree on it if two put it in opposite orders, each by more than any stated margin, and it's otherwise too close to tell if one is within that margin. Signs are counted likewise. A percentage is null where the mean size is within the margin. Agreement between methods doesn't show that they're right.", "quantities": [{"quantity": "the added atom's F 1s binding energy from the valence edge of Si, in eV, with the defect in charge 0", "methods_and_checks": ["XPS binding energies by ΔSCF in VASP 6.6.1, with plane waves to 420 eV and PAW potentials, in the screened hybrid HSE06, the meta-GGA r²SCAN and the GGA PBEsol, each self-consistent. A binding energy is the total energy with one core electron taken from one atom, less the ground state's, with the atoms held. The valence electrons relax about the hole. The hole is spherical and has no spin, and the other core electrons are frozen, so there are no multiplets, spin–orbit splittings, satellites or widths. The structures were relaxed beforehand in our DFT code's HSE06. The runs have the one k-point (¼, ¼, ¼). The electron leaves the cell, and the hole's periodic images are removed by this study's own solution of Komsa and Pasquarello's model, with the layers' calculated optical permittivities. That leaves a lone hole at its nearest interface, with the thick layer on each side going on for ever, and with any layer of under 8.5 Å between them as it is. No layer has free carriers. The defect has the lowest form that a search found near its site, from starts that were built by rule or proposed by learned potentials. It's named as it was built, and its bonds show what it became. Only a few of the added and near atoms have a hole. Most near ones were picked for a bond to an added atom or for the largest change of their potential in our DFT code, so they aren't typical. Each charge has the spin that a search for lower electronic states found in our DFT code, and keeps it with the hole. Of the charges that stayed at the defect, those given are up to three that HSE06 has lowest as the Fermi level crosses the gap of Si, with the one at its top, and the neutral one of a bare O vacancy. None under −4 was tried, and those over +4 only for some impurities and added protons. The defect's own images are removed by that model too, with static permittivities, and its cell is lined up with the clean stack at the far atoms. Each binding energy is calculated as a difference from the same line in a gas, and put on an absolute scale by the measured F 1s at 694.23 eV in HF (as given in Huang, J. Chem. Theory Comput., 20, 7990, 2024). A shift uses no measured value. The valence edge of Si is its bulk's, at the layer's middle in the clean stack, in each functional's own bands, and a crystal's includes spin–orbit coupling. Its distance from this cell's last filled level is our DFT code's, with r²SCAN's for PBEsol. A measurement from the Fermi level is higher by that level's height over the edge. Against measurements, this study's HSE06 values (r²SCAN's at metals) were off on average by 0.32 eV (28.4%) in 55 shifts of atoms at interfaces or defects (with the right sign in 50 of the 51 of 0.3 eV or more), 0.33 eV (12.1%) in 16 shifts between layers (with the right sign in 16 of the 16 of 0.3 eV or more) and 0.42 eV (42% of a typical shift of 1 eV) in 38 lines counted from another element's or from a metal's Fermi level. Our marks are 25% with nine right signs in ten for each of the first two groups, and 0.5 eV for the third. By those, the first misses. Without GeO₂'s values, whose miss led us to change Ge's PAW file, the first group was 0.29 eV (26.6%) off, and the first misses. 49 more measured values have no calculated one. A measured peak's assignment to a bonding is itself often inferred, and some were measured on another shell, as Ga's and Ge's 3d. As a test of the frozen core, HSE06's shifts between gas molecules were set against all-electron ΔSCF in PySCF: F 1s was, on average over 9 shifts, 0.05 eV (3%) off, mostly too large. Each value is one atom's, in one small model, and atoms of one bonding differ by a few tenths of an eV in a glass. The core is frozen but for the hole."], "members": [{"member": "a dangling bond on Si, backed by three O, with F (built at H127), 4.6 Å into the amorphous SiO₂ from interface 2: F232, added, with bonds to one Si", "HSE06": 686.08, "r²SCAN": 686.44, "PBEsol": 686.53}, {"member": "a dangling bond on Si, backed by three Si (a centre of the Pb family), with F (built at H124), 0.1 Å into the Si from interface 2: F232, added, with bonds to one Si", "HSE06": 684.48, "r²SCAN": 684.85, "PBEsol": 684.96}, {"member": "a dangling bond on Si, backed by two O and one Si, with F (built at H123), 1.7 Å into the amorphous SiO₂ from interface 1: F232, added, with bonds to one Si", "HSE06": 685.45, "r²SCAN": 685.82, "PBEsol": 685.9}], "agreement": {"margin": 0.1, "all methods": {"on_each_member's_sign": {"agree": 3, "disagree": 0}, "on_each_pair's_order": {"agree": 3, "disagree": 0}}, "r²SCAN against HSE06": {"on_each_member's_sign": {"agree": 3, "disagree": 0}, "on_each_pair's_order": {"agree": 3, "disagree": 0}, "mean_difference": 0.367, "mean_absolute_difference_as_percent_of_the_mean_size": 0.1, "mean_absolute_difference_in_changes_between_members_as_percent_of_their_mean_size": 0.6}, "PBEsol against HSE06": {"on_each_member's_sign": {"agree": 3, "disagree": 0}, "on_each_pair's_order": {"agree": 3, "disagree": 0}, "mean_difference": 0.46, "mean_absolute_difference_as_percent_of_the_mean_size": 0.1, "mean_absolute_difference_in_changes_between_members_as_percent_of_their_mean_size": 1.9}}}, {"quantity": "the change that the defect makes in an atom's O 1s binding energy, in eV, with the defect in charge 0", "methods_and_checks": ["XPS binding energies by ΔSCF in VASP 6.6.1, with plane waves to 420 eV and PAW potentials, in the screened hybrid HSE06, the meta-GGA r²SCAN and the GGA PBEsol, each self-consistent. A binding energy is the total energy with one core electron taken from one atom, less the ground state's, with the atoms held. The valence electrons relax about the hole. The hole is spherical and has no spin, and the other core electrons are frozen, so there are no multiplets, spin–orbit splittings, satellites or widths. The structures were relaxed beforehand in our DFT code's HSE06. The runs have the one k-point (¼, ¼, ¼). The electron leaves the cell, and the hole's periodic images are removed by this study's own solution of Komsa and Pasquarello's model, with the layers' calculated optical permittivities. That leaves a lone hole at its nearest interface, with the thick layer on each side going on for ever, and with any layer of under 8.5 Å between them as it is. No layer has free carriers. The defect has the lowest form that a search found near its site, from starts that were built by rule or proposed by learned potentials. It's named as it was built, and its bonds show what it became. Only a few of the added and near atoms have a hole. Most near ones were picked for a bond to an added atom or for the largest change of their potential in our DFT code, so they aren't typical. Each charge has the spin that a search for lower electronic states found in our DFT code, and keeps it with the hole. Of the charges that stayed at the defect, those given are up to three that HSE06 has lowest as the Fermi level crosses the gap of Si, with the one at its top, and the neutral one of a bare O vacancy. None under −4 was tried, and those over +4 only for some impurities and added protons. The defect's own images are removed by that model too, with static permittivities, and its cell is lined up with the clean stack at the far atoms. Each binding energy is calculated as a difference from the same line in a gas, and put on an absolute scale by the measured O 1s at 539.9 eV in H₂O (as given in Huang, J. Chem. Theory Comput., 20, 7990, 2024). A shift uses no measured value. The valence edge of Si is its bulk's, at the layer's middle in the clean stack, in each functional's own bands, and a crystal's includes spin–orbit coupling. Its distance from this cell's last filled level is our DFT code's, with r²SCAN's for PBEsol. A measurement from the Fermi level is higher by that level's height over the edge. Against measurements, this study's HSE06 values (r²SCAN's at metals) were off on average by 0.32 eV (28.4%) in 55 shifts of atoms at interfaces or defects (with the right sign in 50 of the 51 of 0.3 eV or more), 0.33 eV (12.1%) in 16 shifts between layers (with the right sign in 16 of the 16 of 0.3 eV or more) and 0.42 eV (42% of a typical shift of 1 eV) in 38 lines counted from another element's or from a metal's Fermi level. Our marks are 25% with nine right signs in ten for each of the first two groups, and 0.5 eV for the third. By those, the first misses. Without GeO₂'s values, whose miss led us to change Ge's PAW file, the first group was 0.29 eV (26.6%) off, and the first misses. 49 more measured values have no calculated one. A measured peak's assignment to a bonding is itself often inferred, and some were measured on another shell, as Ga's and Ge's 3d. Of the shifts in the first two groups, O's 12 were 0.50 eV (32.1%) off. As a test of the frozen core, HSE06's shifts between gas molecules were set against all-electron ΔSCF in PySCF: O 1s was, on average over 15 shifts, 0.02 eV (1%) off. Each value is one atom's, in one small model, and atoms of one bonding differ by a few tenths of an eV in a glass. The core is frozen but for the hole."], "members": [{"member": "a dangling bond on Si, backed by three O, with F (built at H127), 4.6 Å into the amorphous SiO₂ from interface 2: O204, 2.0 Å from the defect's centre, with bonds to two Si", "HSE06": 0.31, "r²SCAN": 0.29, "PBEsol": 0.29}, {"member": "a dangling bond on Si, backed by three Si (a centre of the Pb family), with F (built at H124), 0.1 Å into the Si from interface 2: O169, 3.3 Å from the defect's centre, with bonds to two Si", "HSE06": -0.08, "r²SCAN": -0.07, "PBEsol": -0.07}, {"member": "a dangling bond on Si, backed by two O and one Si, with F (built at H123), 1.7 Å into the amorphous SiO₂ from interface 1: O189, 2.0 Å from the defect's centre, with bonds to two Si", "HSE06": 0.21, "r²SCAN": 0.2, "PBEsol": 0.18}], "agreement": {"margin": 0.1, "all methods": {"on_each_member's_sign": {"agree": 2, "disagree": 0, "too_close_to_tell": 1}, "on_each_pair's_order": {"agree": 2, "disagree": 0, "too_close_to_tell": 1}}, "r²SCAN against HSE06": {"on_each_member's_sign": {"agree": 2, "disagree": 0, "too_close_to_tell": 1}, "on_each_pair's_order": {"agree": 2, "disagree": 0, "too_close_to_tell": 1}, "mean_difference": -0.00667, "mean_absolute_difference_as_percent_of_the_mean_size": 6.7, "mean_absolute_difference_in_changes_between_members_as_percent_of_their_mean_size": 7.7}, "PBEsol against HSE06": {"on_each_member's_sign": {"agree": 2, "disagree": 0, "too_close_to_tell": 1}, "on_each_pair's_order": {"agree": 2, "disagree": 0, "too_close_to_tell": 1}, "mean_difference": -0.0133, "mean_absolute_difference_as_percent_of_the_mean_size": 10.0, "mean_absolute_difference_in_changes_between_members_as_percent_of_their_mean_size": 10.3}}}, {"quantity": "the change that the defect makes in an atom's Si 2p binding energy, in eV, with the defect in charge 0", "methods_and_checks": ["XPS binding energies by ΔSCF in VASP 6.6.1, with plane waves to 420 eV and PAW potentials, in the screened hybrid HSE06, the meta-GGA r²SCAN and the GGA PBEsol, each self-consistent. A binding energy is the total energy with one core electron taken from one atom, less the ground state's, with the atoms held. The valence electrons relax about the hole. The hole is spherical and has no spin, and the other core electrons are frozen, so there are no multiplets, spin–orbit splittings, satellites or widths. The structures were relaxed beforehand in our DFT code's HSE06. The runs have the one k-point (¼, ¼, ¼). The electron leaves the cell, and the hole's periodic images are removed by this study's own solution of Komsa and Pasquarello's model, with the layers' calculated optical permittivities. That leaves a lone hole at its nearest interface, with the thick layer on each side going on for ever, and with any layer of under 8.5 Å between them as it is. No layer has free carriers. The defect has the lowest form that a search found near its site, from starts that were built by rule or proposed by learned potentials. It's named as it was built, and its bonds show what it became. Only a few of the added and near atoms have a hole. Most near ones were picked for a bond to an added atom or for the largest change of their potential in our DFT code, so they aren't typical. Each charge has the spin that a search for lower electronic states found in our DFT code, and keeps it with the hole. Of the charges that stayed at the defect, those given are up to three that HSE06 has lowest as the Fermi level crosses the gap of Si, with the one at its top, and the neutral one of a bare O vacancy. None under −4 was tried, and those over +4 only for some impurities and added protons. The defect's own images are removed by that model too, with static permittivities, and its cell is lined up with the clean stack at the far atoms. Each binding energy is calculated as a difference from the same line in a gas, and put on an absolute scale by the measured Si 2p at 107.3 eV in SiH₄ (as given in Ozaki, arXiv:1607.05544, 2016). A shift uses no measured value. The valence edge of Si is its bulk's, at the layer's middle in the clean stack, in each functional's own bands, and a crystal's includes spin–orbit coupling. Its distance from this cell's last filled level is our DFT code's, with r²SCAN's for PBEsol. A measurement from the Fermi level is higher by that level's height over the edge. Against measurements, this study's HSE06 values (r²SCAN's at metals) were off on average by 0.32 eV (28.4%) in 55 shifts of atoms at interfaces or defects (with the right sign in 50 of the 51 of 0.3 eV or more), 0.33 eV (12.1%) in 16 shifts between layers (with the right sign in 16 of the 16 of 0.3 eV or more) and 0.42 eV (42% of a typical shift of 1 eV) in 38 lines counted from another element's or from a metal's Fermi level. Our marks are 25% with nine right signs in ten for each of the first two groups, and 0.5 eV for the third. By those, the first misses. Without GeO₂'s values, whose miss led us to change Ge's PAW file, the first group was 0.29 eV (26.6%) off, and the first misses. 49 more measured values have no calculated one. A measured peak's assignment to a bonding is itself often inferred, and some were measured on another shell, as Ga's and Ge's 3d. Of the shifts in the first two groups, Si's 36 were 0.20 eV (10.8%) off. As a test of the frozen core, HSE06's shifts between gas molecules were set against all-electron ΔSCF in PySCF: Si 2p was, on average over 5 shifts, 0.26 eV (12%) too large. Each value is one atom's, in one small model, and atoms of one bonding differ by a few tenths of an eV in a glass. The core is frozen but for the hole."], "members": [{"member": "a dangling bond on Si, backed by three O, with F (built at H127), 4.6 Å into the amorphous SiO₂ from interface 2: Si126, bonded to the added F, with bonds to three O and one F", "HSE06": 0.92, "r²SCAN": 0.91, "PBEsol": 0.84}, {"member": "a dangling bond on Si, backed by three Si (a centre of the Pb family), with F (built at H124), 0.1 Å into the Si from interface 2: Si8, bonded to the added F, with bonds to three Si and one F", "HSE06": 1.04, "r²SCAN": 1.02, "PBEsol": 0.93}, {"member": "a dangling bond on Si, backed by two O and one Si, with F (built at H123), 1.7 Å into the amorphous SiO₂ from interface 1: Si122, bonded to the added F, with bonds to two O, one F and one Si", "HSE06": 0.85, "r²SCAN": 0.84, "PBEsol": 0.77}], "agreement": {"margin": 0.1, "all methods": {"on_each_member's_sign": {"agree": 3, "disagree": 0}, "on_each_pair's_order": {"agree": 1, "disagree": 0, "too_close_to_tell": 2}}, "r²SCAN against HSE06": {"on_each_member's_sign": {"agree": 3, "disagree": 0}, "on_each_pair's_order": {"agree": 2, "disagree": 0, "too_close_to_tell": 1}, "mean_difference": -0.0133, "mean_absolute_difference_as_percent_of_the_mean_size": 1.4, "mean_absolute_difference_in_changes_between_members_as_percent_of_their_mean_size": 5.3}, "PBEsol against HSE06": {"on_each_member's_sign": {"agree": 3, "disagree": 0}, "on_each_pair's_order": {"agree": 1, "disagree": 0, "too_close_to_tell": 2}, "mean_difference": -0.09, "mean_absolute_difference_as_percent_of_the_mean_size": 9.6, "mean_absolute_difference_in_changes_between_members_as_percent_of_their_mean_size": 15.8}}}]}